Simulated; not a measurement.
{"formula": "CuGaS2", "space_group": "I-42d", "property": "the electronic and static permittivities, Born charges and optical vibrations at Γ", "method": {"name": "the dielectric response, starting from the crystal as relaxed in r²SCAN0", "program": "our DFT code", "run_in": "r²SCAN0", "by_quantity": ["birefringence: r²SCAN0, of the electrons alone, at long wavelengths; in size", "refractive index: r²SCAN0, of the electrons alone, at long wavelengths"], "in_general": "Perturbation theory gives the electronic permittivity and, except in most magnets, the Born charges. Where it can't take the ground state's functional, another stands in. Harmonic vibrations give the ions' part. Against measurements, r²SCAN's electronic permittivity was typically 5% off (HSE06's 2%), at worst 31% high or 66% low, and the top frequency 3%. Across 120 crystals, r²SCAN's static permittivity was typically 4% off below 20, and 21% above. Our DFT code gives the electrons' response and force constants. A repeat uses VASP. Our own scripts take slopes where runs give only forces or Berry phases, impose symmetry and sum rules, find the modes, and apply Gonze and Lee's formulas.", "caveats": ["Our DFT code calculated the response to a field and the vibrations at Γ by perturbation theory in r²SCAN0, for the relaxed crystal. The force constants come from a coarser k-mesh than usual, and are corrected by the change that r²SCAN shows between the two. The field's k-mesh was a little too coarse. So the response is corrected by two thirds of the change that r²SCAN shows from that mesh to a converged one, since HSE06's electronic permittivity changed by about that share in our tests."]}, "values": {"electronic_permittivity": 5.96, "static_permittivity": 8.3, "refractive_index": 2.441, "birefringence": 0.003, "lowest_optical_vibration_at_Γ_in_cm⁻¹": 82, "highest_vibration_at_Γ_without_the_longitudinal_shift_in_cm⁻¹": 377, "highest_vibration_at_Γ_with_the_longitudinal_shift_in_cm⁻¹": 410}, "structure": {"cell": {"a": 5.336, "c": 10.474}, "sites": [["Cu", "4a", 0, 0, 0], ["Ga", "4b", 0, 0, 0.5], ["S", "8d", 0.2563, 0.25, 0.125]], "relaxed_in": "r²SCAN0", "starting_structure": "a measured one from the Crystallography Open Database"}, "notes_on_the_results": {"notes": ["Our DFT code calculated the response to a field and the vibrations at Γ by perturbation theory in r²SCAN0, for the relaxed crystal. The force constants come from a coarser k-mesh than usual, and are corrected by the change that r²SCAN shows between the two. The field's k-mesh was a little too coarse. So the response is corrected by two thirds of the change that r²SCAN shows from that mesh to a converged one, since HSE06's electronic permittivity changed by about that share in our tests. Uncorrected, its mean is 5.78.", "Electronic permittivity ε∞, with the ions held: 5.97 in the plane of a and b and 5.95 along c, with a mean of 5.96. Well below the gap and above the vibrations, the mean gives a refractive index of 2.441, and the birefringence is 0.003, with the lower index for a field along c.", "Born charges in e, as means over directions: Cu +0.76, Ga +2.76, S −1.76 (principal values −2.49, −1.57 and −1.21).", "Static permittivity, with the ions free and the cell held: 8.04 in the plane of a and b and 8.68 along c, with a mean of 8.25. Of the 2.29 that the ions add to the mean, 0.76 comes from the vibration at 338 cm⁻¹ (kinetic energy 64% S and 35% Ga), 0.54 from that at 253 cm⁻¹ (75% S, 14% Cu and 11% Ga) and 0.41 from that at 263 cm⁻¹ (81% S and 14% Cu). The polar vibrations' mean frequency, weighted by what each adds and taken over inverse squares, is 292 cm⁻¹. That leaves out those under 171 cm⁻¹, which together add only 0.07.", "Optical vibrations at Γ, without the longitudinal shift, in cm⁻¹: 82* (×2), 102*, 103, 124* (×2), 171* (×2), 207, 253*, 263* (×2), 291, 319, 338* (×2), 366, 372* (×2), 372, 377*. Those marked * are infrared-active. The lowest one's kinetic energy is 77% Cu and 14% S, and the highest one's 83% S and 17% Ga. With the field that a long polar wave brings, the highest frequency in any direction is 410 cm⁻¹, and that vibration's kinetic energy is 76% S and 24% Ga."]}, "run_times": {"this_calculation": ["Our DFT code, r²SCAN0 DFPT Γ-point phonons with their ground state (8 atoms, 32 k-points): 12 min on 16 vCPUs (Intel Xeon).", "Our DFT code, r²SCAN DFPT Γ-point phonons with their ground state (8 atoms, 32 k-points): 98 s on 4 vCPUs (Intel Xeon).", "Our DFT code, r²SCAN DFPT Γ-point phonons with their ground state (8 atoms, 147 k-points): 57 s on 16 vCPUs (AMD EPYC).", "Our DFT code, r²SCAN0 single point (8 atoms, 75 k-points): 49 s on 16 vCPUs (Intel Xeon).", "Our DFT code, r²SCAN0 DFPT permittivity and Born charges with their ground state (8 atoms, 75 k-points): 3.6 min on 16 vCPUs (AMD EPYC).", "Our DFT code, r²SCAN DFPT permittivity and Born charges with their ground state (8 atoms, 75 k-points): 3.3 min on 4 vCPUs (Intel Xeon).", "Our DFT code, r²SCAN DFPT permittivity and Born charges with their ground state (8 atoms, 147 k-points, 960-point k-mesh for the field's response in a reduced basis): 5.5 min on 16 vCPUs (AMD EPYC).", "Together these used 6.5 vCPU-hours."]}}